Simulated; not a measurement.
{"conductor": "Ru (hcp)", "grain_boundary": "asymmetric 86° boundary (8 -9 1 5)/(4 -3 -1 -15)", "guest": "C", "series": ["One C atom in each repeat of the asymmetric 86° boundary (8 -9 1 5)/(4 -3 -1 -15) of Ru (hcp)"], "method_of_the_energies": "Plane-wave PAW DFT in our DFT code, at 0 K, without vibrations or spin–orbit coupling. The periodic cell has 234 atoms, and two boundaries about 15 Å apart, which an inversion makes alike. r²SCAN relaxed its atoms (to 0.015 eV/Å, on a coarser mesh, and without the program's test for saddles) and its third vector. The energies are single points on a mesh of 20 k-points in the whole zone, in a single layer along the normal, with a Gaussian smearing of 0.15 eV extrapolated to none, and with the search for lower electronic states on. Those in PBEsol and RPBE are on r²SCAN's structures, scaled evenly to each method's own bulk volume. The plane waves fade out smoothly around 540 eV in r²SCAN, 510 eV in PBEsol and 510 eV in RPBE. The segregation energy is the cost of moving the guest to the boundary from the perfect crystal, so a negative one favours the boundary. In the perfect crystal the guest has the lowest of 3 forms that r²SCAN relaxed, in holes that a learned potential proposed or in an atom's place. That cell is fixed, and has 144 sites and 66 k-points. Any of the host's atoms that are gained or lost count at the bulk's energy. The clean boundary has the same cutoffs and k-points.", "method_of_the_resistance": "Landauer transmission at zero bias between two semi-infinite perfect crystals, from plane-wave PAW DFT in our DFT code, in r²SCAN, PBEsol and LAK (the meta-GGA of Lebeda, Aschebrock and Kümmel), all on one structure. The junction's potential comes from a slab of 350 atoms, with about 15 Å or more of each crystal, k-points that span 38 Å or more, a Gaussian smearing of 0.1 eV and no search for lower electronic states. Each crystal's potential comes from a bulk run of its own. The plane waves fade out smoothly around 540 eV in r²SCAN, 510 eV in PBEsol and 570 eV in LAK. The conductance per area, G, is averaged over the electrons' energies at 300 K, with the atoms at rest, and is summed over 52 inequivalent k-points in r²SCAN, on a fixed mesh of 10×10. With G₁ and G₂ the perfect crystals' ballistic conductances, the specific resistance is 1/G − (1/G₁ + 1/G₂)/2, a formula that takes the arriving electrons' directions to be randomised. 1 fΩ m² is 10⁻¹⁵ Ω m². The junction is one boundary of the periodic cell, cut midway to the next on each side, and not relaxed again. The program's second, refined self-consistent run was left out.", "structure_found_by": "The clean boundary is the lowest that r²SCAN relaxed after a search on learned potentials. The learned potential PET-MAD relaxed one C atom in each of 161 of the boundary's holes, which gave 84 unlike sites that lie within 4 Å of its plane and beside a disturbed atom. This series takes that potential's three lowest, and others spread evenly over its ranks. This one was number 26 from the lowest, and r²SCAN relaxed it, with no annealing. The guests repeat with the cell.", "tests": "For three lone O and C atoms at such boundaries in Ru and Cu, finer meshes at the boundary changed the segregation energy by at most 0.025 eV (2.5%). A finer sum over k-points, with 15 Å of each crystal in place of 11, changed the added resistance by at most 3% of itself. Thicker grains weren't tested with a guest. Without one, grains about 1.7 times as thick changed the resistance by 7% in MoSi2, by 4% in Cu and by under 2% in seven other conductors. On 15 ordered grain boundaries in 11 conductors, 25 Å of each crystal in the slab changed the resistance by at most 0.5%. As a second code, SIESTA with TBtrans repeated 21 of our smaller general boundaries and faults in PBEsol, on the same structures and by the same formula. Of those, 9 had guests, and all were drawn at random. Our DFT code's whole resistance differed from SIESTA's by a median 0.9%, and by at most 19%.", "lab_check": "We found no usable measurement of what a known amount of an impurity adds to a boundary's resistance. On elemental metals' clean boundaries this method missed its lab check, as in earlier studies, since real polycrystals resisted up to several times as much. These energies haven't been compared with measurements.", "geometry": {"chosen": "At random, from the boundaries with unlike planes on the two sides that fit a small periodic cell, are turned by over 15° and lie over 10° from a symmetric one. It stands for a general boundary, but isn't a draw from a real film's.", "lower grain": {"plane": "(8 -9 1 5)", "along_x": "[0 -1 1 -2]"}, "upper grain": {"plane": "(4 -3 -1 -15)", "along_x": "[-2 -5 7 0]"}, "disorientation_deg": 86, "that_smallest_equivalent_rotation's_axis_from_the_boundary's_normal_deg": 52, "largest_strain_of_either_grain_in_the_plane_percent": 0.14, "r²SCAN_lattice_constants_A": [2.704, 2.704, 4.262]}, "guests_per_nm2": 0.97, "segregation_energy_eV": {"r²SCAN": -0.93, "PBEsol": -0.93, "RPBE": -0.79}, "resistance": {"r²SCAN": {"specific_resistance_fOhm_m2": 0.801, "conductance_per_fOhm_m2": 0.709, "perfect_crystal's_ballistic_conductance_per_fOhm_m2": {"lower grain": 1.53, "upper grain": 1.76}, "percent_of_channels_reflected": {"lower grain": 53.8, "upper grain": 59.8}, "percent_that_must_reflect_for_want_of_a_channel_at_the_same_wavevector_of_this_cell": {"lower grain": 0.0, "upper grain": 13.0}, "change_in_the_resistance_on_every_other_k_point_percent": 0.2}, "PBEsol": {"specific_resistance_fOhm_m2": 0.804, "conductance_per_fOhm_m2": 0.706, "perfect_crystal's_ballistic_conductance_per_fOhm_m2": {"lower grain": 1.53, "upper grain": 1.75}, "percent_of_channels_reflected": {"lower grain": 53.8, "upper grain": 59.7}, "percent_that_must_reflect_for_want_of_a_channel_at_the_same_wavevector_of_this_cell": {"lower grain": 0.0, "upper grain": 13.0}, "change_in_the_resistance_on_every_other_k_point_percent": 0.0}, "LAK": {"specific_resistance_fOhm_m2": 0.806, "conductance_per_fOhm_m2": 0.7071, "perfect_crystal's_ballistic_conductance_per_fOhm_m2": {"lower grain": 1.54, "upper grain": 1.77}, "percent_of_channels_reflected": {"lower grain": 54.0, "upper grain": 60.0}, "percent_that_must_reflect_for_want_of_a_channel_at_the_same_wavevector_of_this_cell": {"lower grain": 0.0, "upper grain": 13.0}, "change_in_the_resistance_on_every_other_k_point_percent": 0.3}}, "its_range_across_methods_as_percent_of_their_mean": 0.6, "resistivity_that_one_such_boundary_across_a_line_every_10_nm_would_add_uOhm_cm": {"r²SCAN": 8.01, "PBEsol": 8.04, "LAK": 8.06}, "the_clean_boundary": {"r²SCAN_energy_J_m2": 2.27, "specific_resistance_fOhm_m2": {"r²SCAN": 0.814, "PBEsol": 0.816, "LAK": 0.822}}, "added_resistance": {"fOhm_m2": {"r²SCAN": -0.013, "PBEsol": -0.012, "LAK": -0.016}, "as_percent_of_the_clean": {"r²SCAN": -1.6, "PBEsol": -1.5, "LAK": -1.9}, "agreement": "It's within our margin of 1.5% in some of the methods.", "fOhm_m2_on_every_other_k_point": {"r²SCAN": -0.017, "PBEsol": -0.016, "LAK": -0.02}}, "the_boundary": {"about": "In r²SCAN, against the perfect crystal with as many atoms. An atom is disturbed if its dozen or so nearest neighbours lie, as a root mean square, over 0.26 Å from their places on either side. Those counts, the distances and the holes are of the host's atoms alone. A guest's neighbours reach to 1.25 times its shortest bond to another element, allowing for the atoms' sizes.", "guests": [{"height_over_the_boundary's_plane_A": -1.4, "neighbours_A": [["Ru", 1.97], ["Ru", 2.04], ["Ru", 2.06], ["Ru", 2.07], ["Ru", 2.07]], "Voronoi_volume_A3": 9.9, "Bader_charge_e": -0.8}], "the_guest_in_the_bulk": {"sort": "an added atom", "neighbours_A": [["Ru", 2.0], ["Ru", 2.0], ["Ru", 2.0], ["Ru", 2.0], ["Ru", 2.0], ["Ru", 2.0]], "Voronoi_volume_A3": 8.0, "Bader_charge_e": -0.9}, "farthest_that_a_host_atom_moved_A": 0.65, "with_the_guests": {"repeat's_area_A2": 103.6, "excess_volume_A3_per_A2": 0.38, "disturbed_atoms_per_nm2": 40.6, "thickness_of_their_layer_A": 6.7, "change_in_pairs_within_3.24_A_per_nm2": {"Ru–Ru": -23.2}, "shortest_distances_A": {"Ru–Ru": {"here": 2.36, "in_the_bulk": 2.64}}, "roomiest_hole's_distance_to_its_atoms_A": {"here": 2.21, "in_the_bulk": 1.89}}, "clean": {"repeat's_area_A2": 103.6, "excess_volume_A3_per_A2": 0.33, "disturbed_atoms_per_nm2": 38.6, "thickness_of_their_layer_A": 6.7, "change_in_pairs_within_3.24_A_per_nm2": {"Ru–Ru": -19.3}, "shortest_distances_A": {"Ru–Ru": {"here": 2.38, "in_the_bulk": 2.64}}, "roomiest_hole's_distance_to_its_atoms_A": {"here": 2.19, "in_the_bulk": 1.89}}}, "structure": {"repeat_in_the_plane_A": [[9.7382, 0.0, 0.0], [0.3638, 10.6345, 0.0]], "lower_crystal": {"fills_the_heights_below_A": -0.13, "vectors_A": [[9.7382, 0.0, 0.0], [0.3638, 10.6345, 0.0], [1.1266, -2.4437, 0.2608]], "atoms_A": [["Ru", 5.617, 1.09, -0.022], ["Ru", 4.123, 0.629, 2.108]]}, "atoms_between_A": [["Ru", 5.619, 1.086, -0.018], ["Ru", 4.483, 9.548, 0.018], ["Ru", 7.105, 9.279, 0.235], ["Ru", 5.615, 7.104, 0.284], ["Ru", 8.233, 6.833, 0.503], ["Ru", 6.735, 4.655, 0.546], ["Ru", 9.358, 4.39, 0.765], ["Ru", 7.859, 2.216, 0.808], ["Ru", 0.748, 1.951, 1.027], ["Ru", 9.349, 10.405, 1.064], ["Ru", 2.239, 10.139, 1.29], ["Ru", 0.742, 7.962, 1.314], ["Ru", 3.367, 7.7, 1.534], ["Ru", 1.873, 5.519, 1.586], ["Ru", 4.5, 5.254, 1.808], ["Ru", 2.997, 3.078, 1.851], ["Ru", 5.615, 2.81, 2.06], ["Ru", 4.126, 0.632, 2.116], ["Ru", 6.735, 0.368, 2.314], ["Ru", 5.622, 8.828, 2.369], ["Ru", 8.237, 8.549, 2.578], ["Ru", 6.75, 6.374, 2.64], ["Ru", 9.367, 6.107, 2.831], ["Ru", 7.881, 3.92, 2.909], ["Ru", 0.76, 3.675, 3.115], ["Ru", 8.993, 1.492, 3.151], ["Ru", 1.891, 1.228, 3.349], ["Ru", 0.752, 9.684, 3.429], ["Ru", 3.378, 9.411, 3.618], ["Ru", 1.866, 7.249, 3.668], ["Ru", 4.499, 6.97, 3.846], ["Ru", 2.988, 4.806, 3.946], ["Ru", 5.615, 4.508, 4.147], ["Ru", 4.098, 2.339, 4.218], ["Ru", 6.706, 2.065, 4.42], ["Ru", 5.571, 10.536, 4.487], ["Ru", 8.208, 10.297, 4.638], ["Ru", 6.751, 8.097, 4.711], ["Ru", 9.38, 7.82, 4.921], ["Ru", 7.9, 5.637, 4.978], ["Ru", 0.781, 5.404, 5.23], ["Ru", 9.016, 3.252, 5.252], ["Ru", 0.385, 0.783, 5.409], ["Ru", 1.87, 2.965, 5.517], ["Ru", 1.893, 8.996, 5.766], ["Ru", 2.99, 0.511, 5.791], ["Ru", 3.017, 6.542, 5.934], ["Ru", 4.478, 8.724, 6.026], ["Ru", 5.603, 6.223, 6.184], ["Ru", 4.128, 4.026, 6.303], ["Ru", 6.779, 3.755, 6.49], ["Ru", 7.868, 1.361, 6.617], ["Ru", 5.223, 1.604, 6.66], ["Ru", 9.31, 9.543, 6.837], ["Ru", 6.683, 9.859, 6.939], ["Ru", 7.896, 7.345, 7.041], ["C", 5.957, 7.956, 7.252], ["Ru", 0.907, 7.185, 7.305], ["Ru", 9.044, 4.997, 7.372], ["Ru", 1.933, 4.685, 7.526], ["Ru", 2.879, 2.133, 7.83], ["Ru", 0.321, 1.317, 7.899], ["Ru", 4.046, 5.845, 8.185], ["Ru", 3.898, 10.258, 8.208], ["Ru", 6.687, 5.384, 8.444], ["Ru", 1.325, 9.613, 8.581], ["Ru", 5.189, 3.403, 8.623], ["Ru", 6.724, 1.046, 8.831], ["Ru", 8.038, 3.152, 8.89], ["Ru", 8.249, 9.138, 9.031], ["Ru", 5.643, 8.44, 9.138], ["Ru", 0.842, 3.304, 9.186], ["Ru", 3.041, 7.92, 9.336], ["Ru", 0.401, 7.367, 9.718], ["Ru", 4.48, 1.442, 9.932], ["Ru", 1.95, 0.94, 10.021], ["Ru", 7.663, 6.84, 10.029], ["Ru", 9.056, 0.371, 10.339], ["Ru", 4.992, 6.117, 10.379], ["Ru", 2.3, 5.492, 10.408], ["Ru", 9.404, 4.998, 10.634], ["Ru", 6.749, 10.313, 10.776], ["Ru", 4.148, 9.721, 10.89], ["Ru", 6.768, 4.268, 10.899], ["Ru", 1.554, 9.193, 11.128], ["Ru", 4.175, 3.743, 11.214], ["Ru", 1.614, 3.192, 11.512], ["Ru", 8.719, 8.644, 11.526], ["Ru", 8.658, 2.603, 11.646], ["Ru", 6.059, 7.979, 11.735], ["Ru", 3.401, 7.386, 11.949], ["Ru", 6.075, 1.978, 11.971], ["Ru", 0.822, 6.777, 12.203], ["Ru", 3.417, 1.353, 12.248], ["Ru", 0.803, 0.792, 12.491], ["Ru", 7.914, 6.182, 12.5], ["Ru", 7.93, 0.208, 12.779], ["Ru", 5.301, 5.565, 12.806], ["Ru", 2.691, 5.0, 12.969], ["Ru", 5.634, 10.195, 13.078], ["Ru", 9.791, 4.396, 13.203], ["Ru", 3.041, 9.631, 13.283], ["Ru", 7.184, 3.796, 13.479], ["Ru", 0.446, 9.038, 13.599], ["Ru", 4.554, 3.201, 13.765], ["Ru", 7.551, 8.431, 13.838], ["Ru", 1.928, 2.603, 14.055], ["Ru", 4.917, 7.823, 14.085], ["Ru", 9.056, 2.033, 14.304], ["Ru", 2.3, 7.228, 14.331], ["Ru", 6.428, 1.425, 14.541], ["Ru", 9.428, 6.632, 14.564], ["Ru", 3.802, 0.837, 14.842], ["Ru", 6.8, 6.044, 14.863], ["Ru", 1.18, 0.245, 15.077], ["Ru", 4.171, 5.437, 15.129], ["Ru", 8.672, 10.283, 15.357], ["Ru", 1.554, 4.86, 15.359]], "upper_crystal": {"fills_the_heights_above_A": 15.494, "vectors_A": [[-9.7382, 0.0, 0.0], [-0.3638, -10.6345, 0.0], [-2.6212, -0.5951, 0.2604]], "atoms_A": [["Ru", 1.556, 4.859, 15.386], ["Ru", 1.933, 2.617, 14.04]]}}, "run_times": ["relaxations of the guest in the boundary's holes, on the learned potential PET-MAD (234 atoms): 851 s on 32 vCPUs (AMD EPYC).", "r²SCAN relaxation of the boundary with its guest, in our DFT code (234 atoms): 22 s on one H200.", "r²SCAN single points of the grains' perfect crystals, in our DFT code, 2 runs (2 atoms): 8 to 21 s each on one H200.", "r²SCAN relaxation of the clean boundary, in our DFT code (232 atoms): 12 s on one H200.", "relaxations of the guest in the perfect crystal's holes, on the learned potential PET-MAD (145 atoms): 63 s on 16 vCPUs (Intel Xeon).", "r²SCAN relaxation of the guest in the perfect crystal, in our DFT code, 3 runs (144 to 145 atoms): 190 to 307 s each on 16 vCPUs (AMD EPYC).", "r²SCAN single point of the perfect supercell, in our DFT code (144 atoms): 56 s on 16 vCPUs (AMD EPYC).", "r²SCAN single point of the guest in the perfect crystal, in our DFT code (145 atoms): 96 s on one H200.", "r²SCAN single point of the perfect supercell, in our DFT code (144 atoms): 72 s on one H200.", "PBEsol relaxation of the bulk, in our DFT code (2 atoms): 8 s on 16 vCPUs (AMD EPYC).", "PBEsol single point of the guest in the perfect crystal, in our DFT code (145 atoms): 54 s on one H200.", "PBEsol single point of the perfect supercell, in our DFT code (144 atoms): 40 s on one H200.", "RPBE relaxation of the bulk, in our DFT code (2 atoms): 9 s on 16 vCPUs (AMD EPYC).", "RPBE single point of the guest in the perfect crystal, in our DFT code (145 atoms): 67 s on one H200.", "RPBE single point of the perfect supercell, in our DFT code (144 atoms): 44 s on one H200.", "r²SCAN single point of the bicrystal with its guests, in our DFT code (234 atoms): 186 s on one H200.", "PBEsol single point of the bicrystal with its guests, in our DFT code (234 atoms): 85 s on one H200.", "PBEsol single points of the grains' perfect crystals, in our DFT code (2 atoms): 9 s on one H200.", "RPBE single point of the bicrystal with its guests, in our DFT code (234 atoms): 52 s on one H200.", "RPBE single points of the grains' perfect crystals, in our DFT code (2 atoms): 10 s on one H200.", "r²SCAN single point of the bicrystal, in our DFT code (232 atoms): 176 s on one H200.", "PBEsol single point of the bicrystal, in our DFT code (232 atoms): 81 s on one H200.", "RPBE single point of the bicrystal, in our DFT code (232 atoms): 50 s on one H200.", "r²SCAN transmission in our DFT code, 2 runs (349 to 350 atoms): 325 to 354 s each on one H200.", "PBEsol transmission in our DFT code, 2 runs (349 to 350 atoms): 302 to 310 s each on one H200.", "LAK transmission in our DFT code, 2 runs (349 to 350 atoms): 375 to 397 s each on one H200.", "r²SCAN relaxation of the boundary with its guests taken out again, in our DFT code (232 atoms): 22 s on one H200."]}